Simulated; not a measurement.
{"formula": "RbPuOsO6", "space_group": "Imma", "property": "band gap", "method": {"name": "HSE06, without phonons or spin–orbit coupling", "program": "dft", "known_error": "We have no test on such magnets, and in our tests on four magnetic dioxides of actinides HSE06 missed the measured gap by 0.3 eV on average."}, "notes": ["The least direct gap is taken within one spin.", "HSE06's band edges were sought on its k-mesh, at points where the ground state's bands lie at or near their edges, and where its own levels pointed to a narrower gap. So a place that symmetry doesn't fix is usually taken from those bands, and is only rough.", "HSE06 with spin–orbit coupling isn't set up here for magnets.", "Spin–orbit coupling, which is left out, splits a partly filled f shell, and may change this gap markedly.", "Coordinates of k are in the reciprocal axes of the conventional cell.", "The remaining notes are on the crystal's structure and ground state.", "A partly filled 5f shell has several states in r²SCAN, and a calculation can end in one that is up to 0.1 eV per atom above the lowest, with another gap and another ranking of the magnetic orders.", "r²SCAN puts the filled 5f levels of plutonium too high and the empty ones too low, which can close a gap, and then makes its magnetic order unreliable.", "Without a U, r²SCAN can turn an insulating oxide or halide with moments into a metal.", "The magnetic orders were compared without spin–orbit coupling, which is strong on Os, and can change which is lowest.", "r²SCAN can give a metal moments that are too large, or that the real one lacks, and can choose the wrong order."], "caution": "Some of these results are doubtful; see the notes after them.", "values": {"band_gap_eV": 0.56, "gap_type": "between opposite spins", "valence_top_at": "zone-boundary point k = (0.5, 0, 0.5)", "conduction_bottom_at": "zone-boundary point k = (0, 0.5, 0.5)", "least_direct_gap_eV": 0.9, "least_direct_gap_at": "near k = (0.37, 0.5, 0.32)", "band_gap_with_spin_orbit_eV": null}, "structure": {"cell": {"a": 7.331, "b": 7.695, "c": 10.491}, "sites": [["Rb", "4e", 0, 0.25, 0.5955], ["Pu", "4a", 0, 0, 0], ["Os", "4c", 0.25, 0.25, 0.25], ["O", "4e", 0, 0.25, 0.2821], ["O", "4e", 0, 0.25, 0.9193], ["O", "16j", 0.2196, 0.0753, 0.1243]], "relaxed_in": "r²SCAN", "starting_structure": "a calculated one from the Alexandria database"}, "ground_state": {"method": "r²SCAN", "program": "dft", "energy_above_hull_meV_per_atom": 110, "band_gap_eV": 0.0, "band_gap_with_spin_orbit_eV": 0.0, "magnetic_order": "ferromagnetic"}, "notes_on_the_results": {"notes": ["The valence top is in the minority spin, and the conduction bottom in the other.", "HSE06 can hold up moments and open a false gap in a compound of a 4d or 5d metal that is really a metal, as many ruthenates and molybdates are.", "The structure was relaxed as a metal's, since r²SCAN leaves it no gap.", "The remaining notes are on the crystal's structure and ground state.", "The ground state's moments on plutonium are the spins alone, without the orbital moments that spin–orbit coupling brings. The real moments on plutonium, and their order, may be quite different, or they may vanish.", "In its magnetic order, a distortion strains the crystal by up to 0.4% and shifts atoms by up to 0.05 Å, which is averaged out in the structure that is given.", "Spin–orbit coupling takes the ground state's density of states at the Fermi level from 0.30 to 0.20 per eV per atom."]}, "run_times": {"this_property": ["HSE06 single point with band energies, 4 runs (18 atoms, 60 k-points, spin-polarised): from 36 min to 43 min (both of those: bands at 15 k-points) on 16 vCPUs (Intel Xeon), summing to 2.6 h.", "HSE06 single point with band energies (18 atoms, 60 k-points, bands at 7 k-points, spin-polarised): 20 min on 32 vCPUs (Intel Xeon).", "PBEsol+U single point, 7 runs (18 atoms, 2×2×2 k-mesh, spin-polarised): 28 s to 3.5 min each on 4 vCPUs (Intel Xeon), summing to 12 min.", "PBEsol+U search for the lowest filling of the orbitals (18 atoms, 2×2×2 k-mesh, spin-polarised, light settings): 6.1 min on 4 vCPUs (Intel Xeon).", "Together these used 53 vCPU-hours."]}}